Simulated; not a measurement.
{"formula": "TiFeIr6", "space_group": "P4/mmm", "property": "orbital make-up of the electronic states", "method": {"name": "r²SCAN, with Löwdin's projections of the states", "program": "our DFT code", "known_error": "In our tests on 61 crystals, our DFT code and VASP agreed within 0.05 eV on a centre and 1 point on a share nine times in ten, but another choice of orbitals often changes a share by 10 to 60% of itself, and typically moves a centre by 0.1 eV, or by 0.3 for an early metal's d and 0.7 for a metal's p."}, "notes": ["Our DFT code projects the states on free atoms' orbitals, made orthogonal by Löwdin's method, and our own script averages over energy, so counts and shares are approximate.", "A shell's centre is the mean energy of the middle 80% of its filled states, over all its element's atoms, and its marks are the means around their 10% and 90% points. Its count includes its share of the bonds, so a formally empty shell has one too.", "Energies are from the Fermi level, and states are counted down to −12 eV, or −17 for Ti 3d. A shell may have gaps between its marks, so its centre is a mean and needn't be a level. Weight in a distant band can pull a mark far out, and the centre too.", "Densities of states are of both spins, and are converged to about 5%, except beside narrow peaks and in dips. Those at the Fermi level are averaged over about 0.1 eV, so beside a steep edge they take in its tail.", "The rest of the states lies in shells that aren't named, such as most elements' outer s, or in no orbital, as between the atoms. Most metals' empty p shells aren't projected on, so their neighbours' counts and shares take in part of that weight.", "These states are calculated without spin–orbit coupling, which would split Ir 5d.", "The remaining notes are on the crystal's structure and ground state.", "r²SCAN puts the magnetic metals Cr, Fe and Co too low in energy beside many of their compounds, so one that has been made can seem unstable, most of all where that element is among its competing phases.", "r²SCAN can give a metal moments that are too large, or that the real one lacks, and can choose the wrong order."], "structure": {"cell": {"a": 5.422, "c": 3.825}, "sites": [["Ti", "1a", 0, 0, 0], ["Fe", "1c", 0.5, 0.5, 0], ["Ir", "2f", 0, 0.5, 0], ["Ir", "4k", 0.254, 0.254, 0.5]], "relaxed_in": "r²SCAN", "starting_structure": "a calculated one from the Alexandria database"}, "values": {"filled_shells": {"Ti 3d": {"electrons_per_atom": 2.8, "centre_eV": -2.64, "lower_mark_eV": -5.9, "upper_mark_eV": -0.5}, "Fe 3d": {"electrons_per_atom": 6.5, "centre_eV": -3.62, "lower_mark_eV": -5.9, "upper_mark_eV": -1.0}, "Ir 5d": {"electrons_per_atom": 7.9, "centre_eV": -3.41, "lower_mark_eV": -6.1, "upper_mark_eV": -0.8}}, "states_at_the_fermi_level_per_eV_per_atom": 0.73, "mean_states_per_eV_per_atom_in_ranges_from_the_fermi_level": {"−1.5 to 0 eV": 1.09, "−0.3 to 0 eV": 0.84, "0 to 0.3 eV": 0.61, "0 to 1.5 eV": 0.72}, "shares_at_the_fermi_level_percent": {"Ir 5d": 74, "Fe 3d": 8, "Ti 3d": 6, "the rest": 12}, "states_at_the_fermi_level_per_eV_per_atom_of_its_element": {"Ti 3d": 0.37, "Fe 3d": 0.48, "Ir 5d": 0.72}}, "ground_state": {"method": "r²SCAN", "program": "our DFT code", "energy_above_hull_meV_per_atom": 19, "magnetic_order": "antiferromagnetic"}, "notes_on_the_results": {"notes": ["Within 1.5 eV of the Fermi level the density of states, per eV and atom and averaged over about 0.1 eV, is highest (1.27) at −0.95 eV. Within 1.5 eV of the Fermi level it is lowest (0.45) at +0.70 eV."]}, "run_times": {"this_property": ["Our DFT code, r²SCAN single point with density of states (16 atoms, 252 k-points, 1,224-point k-mesh for the density of states, spin-polarised): 2.1 min on 16 vCPUs (AMD EPYC)."]}}